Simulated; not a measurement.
{"formula": "TaRuRhPd", "space_group": "Pmmm", "property": "electric field gradients and quadrupole couplings", "method": {"name": "r²SCAN", "program": "our DFT code", "known_error": "In our tests on 74 crystals, 83 quadrupole couplings of various elements lay typically 10% from the measured ones, and within 25% four times in five, though small ones can be far off."}, "notes": ["The gradients are for atoms at rest. Vzz is the tensor's principal value of largest size. A coupling is the size of eQVzz/h, for the isotope's tabulated quadrupole moment Q (Stone, IAEA, INDC(NDS)-0833, 2021).", "Spin–orbit coupling is left out, which can move the gradients at and beside Ta. In our tests it moved some heavy elements' by next to nothing, and Bi's in Bi₂Se₃ by over half.", "The gradient at Pd is what is left of large parts that cancel. In our repeats of gradients over 0.3 × 10²¹ V/m² that passed our other checks, our DFT code's and VASP's sizes differed by over a quarter at 3 of 36 sites of Pd and 12 of 55 of Pt."], "caution": "Some of these results are doubtful; see the notes after them.", "values": {"sites": {"Ta": {"Vzz_1e21_V_per_m2": -2.48, "asymmetry": 0.77, "isotope": "181Ta", "quadrupole_coupling_size_MHz": 190, "highest_NQR_line_MHz": 38.2}, "Ru": {"Vzz_1e21_V_per_m2": -3.98, "asymmetry": 0.5, "isotope": "101Ru", "quadrupole_coupling_size_MHz": 44.3, "highest_NQR_line_MHz": 12.7}, "Rh": {"Vzz_1e21_V_per_m2": 3.22, "asymmetry": 0.6}, "Pd": {"Vzz_1e21_V_per_m2": -2.17, "asymmetry": 0.83, "Vzz_axis": "along a", "isotope": "105Pd", "quadrupole_coupling_size_MHz": 34.6, "highest_NQR_line_MHz": 9.4}}}, "structure": {"cell": {"a": 3.771, "b": 3.893, "c": 3.99}, "sites": [["Ta", "1a", 0, 0, 0], ["Ru", "1f", 0.5, 0.5, 0], ["Rh", "1d", 0.5, 0, 0.5], ["Pd", "1g", 0, 0.5, 0.5]], "relaxed_in": "r²SCAN", "starting_structure": "a calculated one from the Alexandria database"}, "ground_state": {"method": "r²SCAN", "program": "our DFT code", "energy_above_hull_meV_per_atom": 50, "magnetic_order": "none"}, "notes_on_the_results": {"notes": ["By Löwdin's projections, Pd's d orbitals hold 9.09 electrons, and dxy + dx²−y² − (dxz + dyz)/2 − dz² is −0.01, with z along the axis of Vzz. These counts move charge from anions to cations, so they compare only between sites with like neighbours, and to about 0.03 electron. A positive imbalance makes Vzz more positive, but uneven p orbitals, which aren't counted, often outweigh it.", "At Ta, Ru and Rh, a coarser mesh of k-points may change the gradient by up to a quarter, or by 0.04 × 10²¹ V/m² where it is small.", "Where the asymmetry is near 1, Vzz's sign and axis say little."]}, "run_times": {"this_property": ["Our DFT code, r²SCAN single point with electric field gradients, 2 runs (4 atoms): 15 s (6,720 k-points) and 24 s (16,800 k-points) on 16 vCPUs (AMD EPYC).", "Our DFT code, r²SCAN single point (4 atoms, 3,456 k-points): 31 s on 4 vCPUs (AMD EPYC).", "Together these used 12 vCPU-minutes."]}}